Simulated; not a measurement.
{"formula": "CsGeB3O7", "space_group": "Pna2_1", "property": "effective masses", "method": {"name": "r²SCAN without spin–orbit coupling or phonons, as the bare bands' conductivity masses, averaged over each edge's carriers at 300 K", "program": "The DFT code and BoltzTraP2 26.3.1", "known_error": "We have no test on bands as narrow as its holes', whose masses depend strongly on the functional, and whose real carriers often hop as small polarons, while in our tests the electrons' masses of 12 semiconductors were 8% off HSE06's."}, "notes": ["A carrier's mass is the harmonic mean over directions.", "The distance to the next band is the least at one k-point, among the states within 0.1 eV of the edge.", "A density-of-states mass gives the effective density of states at 300 K, and can lie under the conductivity mass where a band isn't parabolic.", "The remaining notes are on the crystal's structure and ground state.", "The gap in r²SCAN is typically 20 to 30% too narrow, by our tests."], "values": {"electron_mass_mₑ": 0.59, "electron_masses_by_direction_mₑ": {"along a": 0.5, "along b": 0.62, "along c": 0.67}, "electron_density_of_states_mass_mₑ": 0.58, "effective_density_of_conduction_states_at_300_K_per_cm3": 1.1e+19, "conduction_bottom_at": "Γ", "distance_to_the_next_conduction_band_eV": 0.82, "hole_mass_mₑ": 9.0, "hole_masses_by_direction_mₑ": {"along a": 7.3, "along b": 9.2, "along c": 11}, "hole_density_of_states_mass_mₑ": 6.3, "effective_density_of_valence_states_at_300_K_per_cm3": 4e+20, "valence_top_at": "Γ", "distance_to_the_next_valence_band_eV": 0.0}, "structure": {"cell": {"a": 9.58, "b": 9.855, "c": 7.018}, "sites": [["Cs", "4a", 0.0035, 0.1723, 0], ["Ge", "4a", 0.2275, 0.3891, 0.4876], ["B", "4a", 0.0411, 0.718, 0.9531], ["B", "4a", 0.1517, 0.5644, 0.1919], ["B", "4a", 0.1733, 0.509, 0.8612], ["O", "4a", 0.0744, 0.6741, 0.1477], ["O", "4a", 0.0932, 0.6159, 0.8129], ["O", "4a", 0.1043, 0.8507, 0.9147], ["O", "4a", 0.1095, 0.2625, 0.4307], ["O", "4a", 0.1856, 0.5459, 0.3802], ["O", "4a", 0.1997, 0.4767, 0.0523], ["O", "4a", 0.2356, 0.4222, 0.7346]], "relaxed_in": "r²SCAN", "starting_structure": "a measured one from the Crystallography Open Database"}, "ground_state": {"method": "r²SCAN", "program": "dft", "energy_above_hull_meV_per_atom": 0, "magnetic_order": "none"}, "run_times": {"this_property": ["r²SCAN single point with band energies, 6 runs (48 atoms, 16 k-points): from 13 s (bands at 4 k-points) to 4.1 min (bands at 320 k-points) on 16 vCPUs, summing to 12 min.", "BoltzTraP2, band interpolation and Boltzmann transport (48 atoms, 9 bands, 240 irreducible k-points): 8 s on 4 vCPUs (Intel Xeon).", "Together these used 3.1 vCPU-hours."]}}